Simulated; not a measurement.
{"property": "XPS core-level shifts at a defect", "host": "silicon", "formula": "Si", "space_group": "Fd-3m", "defect": "an interstitial Ni", "symbol": "Ni_i(0)", "charge": 0, "series": ["Core-level shifts of the host's atoms around an interstitial guest in silicon"], "method": "Every value is calculated by DFT, and not measured, in the plane-wave PAW program VASP 6.6.1. The cell has 216 sites, on a lattice from r²SCAN in our DFT code, with one mean-value k-point, a cutoff of 320 eV, a finer grid for the density than usual and the PAW files Ni and Si_GW. The start is the lowest state of this charge in an earlier search of many sites, shapes and spins, in r²SCAN and HSE06. Its relaxation is in the meta-GGA r²SCAN, as a closed shell. That state's bonds, charges and core levels are used to choose at most three atoms, within 5.5 Å of the defect. On that structure, r²SCAN, the screened hybrid HSE06 and the GGA PBEsol give each one's binding energy as the difference of two total energies (ΔSCF), without and with a whole core hole. Its electron leaves the cell, the valence electrons relax, and the atoms and the other core electrons are held. The hole has no spin, and there is no spin–orbit coupling. Such an energy holds a constant of the PAW file, so only its shift is given, from a reference in the same supercell. Our own code aligns each cell with the perfect one by its far atoms' core levels, and takes out the potential of a charged defect's images, as Kumagai and Oba's point charges (Phys. Rev. B 89, 195205) in the crystal's calculated static permittivity. The warm-ups start from neutral atoms' density, which in a charged cell draws a harmless warning from VASP's mixer (BRMIX).", "definitions": "A positive shift is to a higher binding energy. It's that between two peaks of one sample, with one Fermi level, in the limit of few defects. A defect that moves the Fermi level also moves all the peaks together, which isn't counted. A charged defect's own potential is counted, with no screening by free carriers or by a nearby defect of the other sign. The initial-state part is from the Kohn–Sham core level in the ground state, and the screening part is the rest, which is negative where the electrons screen the hole better than at the reference. The final state is the one that an SCF with a closed shell reached, and there are no satellites, widths or intensities. Few atoms lie beside a dilute defect, so a shift doesn't show that its peak could be seen. A small v is a vacancy.", "lab_check": "This method missed its lab check, whose mark was a mean miss of 25%. On 36 shifts of a host's atom with one or two known bonds changed, r²SCAN's mean miss was 0.63 eV, or 56% of the measured shifts' mean size (59% in HSE06 and 52% in PBEsol). Of the 34 that were measured at 0.3 eV or more, it gave 33 the right sign and 1 almost no shift, but it gave the smaller shift of Si–H in silicon the wrong sign. All are lines of O, C, Si, Ge or As, so no metal's line was checked, and none was measured at a lone defect in a bulk crystal. They are of the same bond at a surface, at an interface or in a film, where its strain, screening and charge differ. Our shift was too large in 13 of the 14 where our defect was charged (mostly O–H), and too small in 15 of the 22 where it was neutral. On 6 shifts between two forms of a guest, mostly in heavily doped or implanted samples, r²SCAN's mean miss was 2.55 eV (89%), with every sign right. Most of that miss is from two shifts in SiO₂ between forms of opposite charge, which it made about 2.5 times too large.", "known_error": "In our tests in r²SCAN, a cell about twice as large moved 35 shifts at 16 charged defects by a mean 0.02 eV (1.5% of their mean size) and at most 0.08, and 12 shifts at 6 neutral ones by a mean 0.04 eV (6%) and at most 0.15, at a deep defect in silicon. A cutoff of 600 eV with harder PAW files for the light elements moved 20 shifts by a mean 0.01 eV (0.7%). Like atoms' core levels in the perfect cells differ by up to 0.04 eV, and mostly by under 0.01, so a shift of under 0.1 eV means little. Searching 61 defects again, with three times the random moves, found a lower state at 7 of their 183 stable charges (4%).", "notes": ["Ni's own line isn't given, as this defect is the reference for Ni's other forms in this crystal.", "With one k-point, atoms that should be alike beside a deep defect in silicon can differ in their places and shifts, and the most shifted of them is the one given. ", "In our tests on a few gas molecules, the frozen core of this PAW file for Si made Si 2p shifts about 10% larger than all-electron ΔSCF's in PySCF with bonds to F or Cl, and about 20% with bonds to O."], "lines": [{"line": "Si 2p", "atom": "Si4", "which": "the Si whose bonds the defect changes most, or one of several such, which is on or near a site of its own, 2.3 Å from the nearest part of the defect", "neighbours_in_r²SCAN": "1 Ni at 2.29 Å and 4 Si at 2.34 to 2.42 Å", "against": "the line of Si in the perfect crystal", "shift_eV": {"r²SCAN": 0.04, "HSE06": 0.03, "PBEsol": 0.03}, "agreement_between_methods": "The three methods agree that it's within 0.1 eV of zero. They span 0.01 eV.", "parts_in_r²SCAN_eV": {"initial_state": 0.07, "screening": -0.03}, "alignment_and_images_included_in_r²SCAN_eV": 0.03, "reference_sites_in_r²SCAN": [{"neighbours": "4 Si at 2.36 Å"}]}], "structure_in_r²SCAN": {"shape": "One Ni lies between the sites, with 6 Si at 2.29 to 2.35 Å.", "largest_force_eV_per_Å": 0.03, "triplet_above_the_closed_shell_at_this_structure_and_k_point_eV": 0.97, "nearest_and_most_shifted_atoms": {"columns": "atom, x, y and z (Å from the defect's middle), and initial-state shift (eV; Si 2p) from its own site in the perfect crystal, or for one of the defect's own atoms from its reference", "rows": ["Ni1 0.000 0.000 0.000 –", "Si2 -0.842 -1.958 0.841 +0.05", "Si3 1.960 0.845 0.839 +0.07", "Si4 -0.839 0.846 -1.960 +0.07", "Si5 0.536 -0.536 2.220 +0.05", "Si6 -2.220 -0.536 -0.536 +0.05", "Si7 0.538 2.224 -0.538 +0.04", "Si8 1.884 -1.880 -1.884 +0.05", "Si9 0.536 -3.280 -0.536 +0.00", "Si10 0.536 -0.533 -3.282 +0.00", "Si11 3.282 -0.533 -0.536 +0.00", "Si12 -0.827 0.830 3.560 -0.03", "Si13 -3.560 0.830 0.826 -0.03", "Si14 -0.827 3.564 0.827 -0.04", "Si15 -2.180 2.182 2.180 +0.00", "Si16 1.911 -1.907 3.534 +0.04", "Si17 -2.213 -3.262 2.213 +0.08", "Si18 3.262 2.215 2.212 +0.08", "Si19 -2.213 2.215 -3.263 +0.08"]}, "primitive_cell_Å": ["0.0000 2.7221 -2.7221", "-2.7221 -2.7221 0.0000", "0.0000 2.7221 2.7221"], "supercell_matrix": [[-3, -6, -3], [-3, 0, 3], [-3, 0, -3]], "nearest_image_Å": 16.3}, "run_times": ["r²SCAN relaxation in VASP, with core levels and a triplet's single point (217 atoms): 1,696 s on 16 vCPUs (Intel Xeon).", "r²SCAN relaxation of the perfect cell in VASP, with core levels (216 atoms): 389 s on 16 vCPUs (AMD EPYC).", "r²SCAN single point in VASP, and its Bader charges in critic2 (216 atoms): 1,097 s on 16 vCPUs (AMD EPYC).", "r²SCAN single points without a core hole and with each, in VASP, from a semilocal warm-up, 2 runs (216 to 217 atoms): 558 to 2,033 s each on 16 vCPUs (AMD EPYC, Intel Xeon).", "HSE06 single point without a core hole, in VASP, from a semilocal warm-up, 2 runs (216 to 217 atoms): 1,263 to 2,989 s each on 16 vCPUs (AMD EPYC).", "HSE06 single point with a core hole, in VASP, from a semilocal warm-up, 2 runs (216 to 217 atoms): 1,103 to 11,665 s each on 16 vCPUs (AMD EPYC).", "PBEsol single points without a core hole and with each, in VASP, from a semilocal warm-up, 2 runs (216 to 217 atoms): 713 to 772 s each on 16 vCPUs (AMD EPYC).", "PBEsol single point without a core hole, in VASP, from a semilocal warm-up (216 atoms): 176 s on 16 vCPUs (AMD EPYC)."]}